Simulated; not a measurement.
{"formula": "TiCoPdAl", "space_group": "F-43m", "property": "a calculation that gave no result", "of": {"calculation": "magnetocrystalline anisotropy", "settings": {"functional": "r2SCAN", "self-consistent": false}}, "method": {"name": "magnetocrystalline anisotropy, for the crystal as relaxed in r²SCAN", "program": "dft"}, "notes": ["The remaining notes are on the crystal's structure and ground state.", "r²SCAN puts the magnetic metals Cr, Fe and Co too low in energy beside many of their compounds, so one that has been made can seem unstable, most of all where that element is among its competing phases.", "r²SCAN can give a metal moments that are too large, or that the real one lacks, and can choose the wrong order."], "caution": "The crystal's structure or ground state is in some doubt; see the notes after the results.", "structure": {"cell": {"a": 6.056}, "sites": [["Ti", "4a", 0, 0, 0], ["Co", "4c", 0.25, 0.25, 0.25], ["Pd", "4d", 0.75, 0.75, 0.75], ["Al", "4b", 0.5, 0.5, 0.5]], "relaxed_in": "r²SCAN", "starting_structure": "a calculated one from the Open Quantum Materials Database"}, "ground_state": {"method": "r²SCAN", "program": "dft", "energy_above_hull_meV_per_atom": 32, "magnetic_order": "antiferromagnetic"}, "notes_on_the_results": {"notes": ["The anisotropy is not settled, since the spins' response to spin–orbit coupling comes out unstable. An unstable response may be the method's fault, or the calculated collinear order may be no minimum.", "The remaining notes are on the crystal's structure and ground state.", "In its magnetic order, a distortion strains the crystal by up to 1.7%, which is averaged out in the structure that is given."]}, "run_times": {"this_calculation": ["r²SCAN single point with force-theorem magnetic anisotropy, stopped by an error, 3 runs (16 atoms, 6×6×6 k-mesh, spin-polarised): 2.3 to 3.6 min each on 16 vCPUs (Intel Xeon), summing to 8.6 min."]}}